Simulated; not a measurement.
{"formula": "CsRbHg2F8", "space_group": "I-4", "property": "relaxed structure and formation energy", "method": {"name": "r²SCAN", "program": "dft", "known_error": "On oxides and halides in our tests, it missed measured formation enthalpies by 0.07 eV per atom and volumes by 1% on average. Its competing phases and elements may have used any of our builds. Put on one zero, their energies agreed within 0.13 meV per atom in nine of ten, but about one magnetic run in fifty ended in another state."}, "notes": ["The values with spin–orbit coupling rest on a further run, with no atom moved and the spins started along c. All the others leave it out.", "The hull is built from a list of measured and predicted phases of these elements, in the same method. Most of those were relaxed by a learned potential and then loosely by DFT, which in a few left the potential's cell as it was.", "A label such as Hg1 counts that element's sites, in the structure's order.", "The formation energy is relative to bcc Cs, bcc Rb, solid Hg and F₂ molecules.", "Our list of phases has no other structure of this formula, so none was compared.", "Its gap is called direct or indirect in the zone of the magnetic cell, which is twice as large as the crystal's primitive cell and folds its bands.", "r²SCAN can choose the wrong magnetic order, or give one to a crystal that really has none."], "values": {"formation_energy_eV_per_atom": -1.917, "energy_above_hull_meV_per_atom": 8, "cohesive_energy_eV_per_atom": 2.7, "band_gap_eV": 0.82, "gap_is_direct": false, "least_direct_gap_eV": 0.86, "density_g_per_cm3": 5.95, "volume_Å3_per_atom": 17.96, "magnetic_order": "antiferromagnetic", "kind_of_order_is_decided_in_this_method": true, "net_moment_μB_per_formula_unit": 0.0, "formation_energy_with_spin_orbit_eV_per_atom": -1.926, "band_gap_with_spin_orbit_eV": 0.79, "dimensions_of_bonding": 3, "is_polar": false, "nearest_neighbours_Å": {"Hg–F": 2.05, "Rb–F": 2.85, "Cs–F": 2.99}, "neighbours": {"Cs": "8 F (4 at 2.99 and 4 at 3.11 Å) [4 more F at 3.86 Å]", "Rb": "8 F (4 at 2.85 and 4 at 2.86 Å)", "Hg1": "4 F at 2.05 Å [HgF₄ square]", "Hg2": "4 F at 2.06 Å [HgF₄ square]", "F1": "1 Hg at 2.05 Å, 1 Rb at 2.86 Å and 1 Cs at 3.11 Å", "F2": "1 Hg at 2.06 Å, 1 Rb at 2.85 Å and 1 Cs at 2.99 Å"}, "lowest_mixture_of_other_formulas": [{"formula": "CsHgF4", "space_group": "C2/c", "share_of_atoms": 0.5, "formation_energy_eV_per_atom": -1.927, "structure_is_from": "Alexandria"}, {"formula": "RbHgF4", "space_group": "C2/c", "share_of_atoms": 0.5, "formation_energy_eV_per_atom": -1.924, "structure_is_from": "Alexandria"}], "energy_above_that_mixture_meV_per_atom": 8}, "structure": {"cell": {"a": 6.507, "c": 10.178}, "sites": [["Cs", "2a", 0, 0, 0], ["Rb", "2c", 0, 0.5, 0.25], ["Hg", "2b", 0, 0, 0.5], ["Hg", "2d", 0, 0.5, 0.75], ["F", "8g", 0.0616, 0.3088, 0.5002], ["F", "8g", 0.1127, 0.7952, 0.747]], "relaxed_in": "r²SCAN", "before_relaxation": {"source": "a calculated one from the Alexandria database", "space_group": "I-4", "cell": {"a": 6.638, "c": 10.568}, "sites": [["Cs", "2a", 0, 0, 0], ["Rb", "2c", 0, 0.5, 0.25], ["Hg", "2b", 0, 0, 0.5], ["Hg", "2d", 0, 0.5, 0.75], ["F", "8g", 0.0649, 0.3084, 0.4969], ["F", "8g", 0.1081, 0.7966, 0.7503]]}}, "notes_on_the_results": {"notes": ["DFT reaches this structure both by itself and after a learned potential has taken the relaxation's first steps. No distortion of lower symmetry was looked for, except any that an order of spins or orbitals brings, so the crystal may be unstable against one.", "At its size, the gap in r²SCAN is typically 20 to 40% too narrow, by our tests, and can be under half the real one."]}, "run_times": {"relaxation_and_ground_state": ["The learned potential PET-MAD, first guess at the structure, which DFT may not use (12 atoms): 11 s on 4 vCPUs (Intel Xeon).", "r²SCAN single point, 5 runs (12 atoms, 4×4×4 k-mesh): from 8 s (light settings) to 16 s (spin-polarised, light settings) on 4 vCPUs (Intel Xeon), summing to 62 s.", "r²SCAN single point, 10 runs (spin-polarised): from 10 s (12 atoms, 200 k-points) to 75 s (24 atoms, 108 k-points) on 16 vCPUs (Intel Xeon), summing to 3.4 min.", "r²SCAN relaxation, 2 runs (12 atoms, spin-polarised): 12 s (4×4×4 k-mesh, 5 steps) and 39 s (200 k-points, 7 steps) on 16 vCPUs (Intel Xeon).", "r²SCAN single point with band energies, 3 runs (24 atoms, spin-polarised): from 13 s (30 k-points, bands at 13 k-points) to 2.3 min (108 k-points, bands at 132 k-points) on 16 vCPUs, summing to 3.5 min.", "r²SCAN+SOC single point with band energies (24 atoms, 30 k-points, bands at 13 k-points): 57 s on 16 vCPUs (Intel Xeon).", "Together these used 2.4 vCPU-hours."]}}